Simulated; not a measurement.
{"material": "amorphous SiO₂/largely crystalline HfO₂ with an oxide layer of 75% Li and 25% Sr", "family": "dipole layers between amorphous silica and largely crystalline hafnia", "design": {"dopant": "Sr", "codopant": "Li", "share": 75}, "added_cations_1e14_per_cm2": {"Li": 5.44, "Sr": 1.81}, "method": "Learned potentials made this structure. NEP89 quenched the two films, and PET-MAD relaxed them, and then, with every mass set to 25 u, melted the middle of the stack at 5000 K, held it at 3200 K for 4.5 ps, cooled it to 1400 K in 9 ps and then to 100 K, and relaxed it. r²SCAN at 500 eV (PAW, Γ point, dipole correction) then relaxed it for up to 12 steps, towards 0.12 eV/Å. Atoms tagged 0 stayed where the potentials put them, and those tagged 2 moved as one body. The undoped stacks' and crystalline oxides' values were calculated beforehand in the DFT code, with the same PAW files. A threshold shift is the vacuum step of a blank, which is the same stack with a layer of HfO₂, less this stack's.", "check_against_measurements": "This method missed its check: for six elements, differences between mean shifts were 0.32 V off, where 0.25 was allowed and predicting no change gives 0.44. That supports a large change's direction, and not its size. The other quantities are unchecked. No measured shift was compared for Li. Measured with Sr alone, in other stacks: the most negative of five caps of unknown dose (Kirsch et al., Applied Physics Letters, 2008), whose shifts were 0.25 to 0.6 V in size (Sivasubramani et al., VLSI Symposium 2007).", "limits": "There is no silicon channel, gate metal or fixed charge, and the layer was put at the interface by hand. The potentials have no explicit long-range electrostatics. PET-MAD's energies favour large dipoles more than r²SCAN's do, so it probably exaggerates differences between layers. The slab's free faces can set its gap. The melt's height is fixed by an assumed volume for each oxide, which the added thickness mostly repeats.", "note": "This is one small glass. Its step scatters from glass to glass by 0.6 to 1.2 V, depending on the layer, so only the mean of many is a prediction. A state's shares are as the DFT code divides it among the atoms, and another division would give other shares.", "zero_of_the_shifts": "The blank only adds HfO₂ to HfO₂, which should shift nothing, yet its vacuum step lies 0.26 ± 0.05 V from that of the stack with no layer, for an unknown cause. So the zero of these shifts is unsure by about that much, and those from the blank were mostly more negative than the measured ones.", "threshold_shift_of_all_cells_V": {"mean": -1.035, "standard_error": 0.076, "cells": 128, "mean_from_the_stack_with_no_layer": -0.77}, "r2SCAN": {"vacuum_step_hafnia_less_silica_eV": 0.898, "slab_gap_eV": 2.953, "highest_filled_state_shares": {"O": 0.93, "Si": 0.0, "Hf": 0.06, "Li": 0.0, "Sr": 0.0}, "lowest_empty_state_shares": {"O": 0.64, "Si": 0.32, "Hf": 0.0, "Li": 0.03, "Sr": 0.0}, "threshold_shift_V": -2.542, "largest_force_left_eV_per_angstrom": 0.105, "dopants": {"Li": {"effective_coordination_number": 2.69, "oxygen_bond_angstrom": 1.913, "share_of_its_oxygens_on_Si": 0.6, "share_of_its_oxygens_on_Hf": 0.67}, "Sr": {"effective_coordination_number": 7.07, "oxygen_bond_angstrom": 2.542, "share_of_its_oxygens_on_Si": 0.33, "share_of_its_oxygens_on_Hf": 0.87}}, "Si_O_Si_bridges": 39, "oxygens_on_one_Si": 17, "O_O_bonds": 0}, "structure_from_the_learned_potentials": {"cell_angstrom": [10.5, 10.5, 28.0], "elements": "O Si Si O O Si Si O O Si O O Si O O O O O Si O O O O O O O O O Si O O Si O O O Si Si O O O Si O O O Si O O Si O O Si Si Si O Si O O O O Si O O Si Si Si O Si Si O O O O O O Hf O Hf Hf O O O O Hf Hf O Hf O O O O O O Hf Hf O O Hf Hf O O Hf O O Hf Hf O O O O Hf Hf O O Hf O O Hf O O O O O Hf O O Hf O Hf O Hf O O O O Hf O O O Hf O O O O Hf O Li O Li Li O O Li Sr O Li Li Sr", "tags": "0111010000010110100011110101010100000000111101111010001110010101110110011122112221212211122212112211221222211112112111221212121112222212112211211111111111111", "positions_angstrom": [[0.079, 10.281, 7.766], [8.174, 0.156, 13.534], [8.188, 4.342, 10.758], [1.017, 3.702, 9.931], [1.404, 2.57, 7.563], [7.37, 2.264, 8.861], [5.028, 10.358, 7.131], [2.867, 2.865, 5.452], [10.083, 4.404, 7.786], [9.795, 4.608, 6.175], [2.537, 8.238, 8.535], [6.319, 1.584, 9.866], [1.362, 2.436, 5.941], [8.363, 8.108, 11.931], [4.028, 0.276, 10.974], [9.0, 10.304, 5.607], [9.581, 5.135, 11.014], [5.268, 10.115, 8.71], [1.043, 3.939, 8.362], [8.203, 4.44, 5.823], [8.478, 9.367, 9.481], [6.866, 5.128, 10.306], [10.061, 8.684, 16.458], [0.652, 8.811, 10.349], [4.459, 1.349, 6.827], [9.977, 1.017, 9.882], [0.972, 0.906, 5.551], [6.393, 9.639, 10.977], [0.024, 10.211, 6.129], [2.602, 1.811, 12.487], [4.045, 9.175, 6.598], [3.906, 0.774, 12.579], [6.815, 3.069, 7.607], [0.403, 8.743, 5.608], [2.076, 5.134, 7.968], [9.358, 0.05, 8.819], [3.682, 5.298, 8.189], [0.218, 3.483, 5.414], [10.279, 6.094, 5.725], [7.656, 1.917, 5.488], [5.387, 5.645, 10.955], [4.479, 9.4, 16.244], [6.929, 5.664, 13.76], [1.283, 2.72, 14.556], [0.621, 7.326, 6.348], [4.273, 5.454, 9.715], [5.242, 1.545, 12.866], [5.444, 0.154, 10.203], [6.894, 9.701, 13.774], [2.228, 7.192, 6.137], [3.941, 8.757, 14.819], [4.264, 2.882, 6.298], [7.805, 0.562, 6.352], [8.265, 0.832, 7.898], [9.554, 8.509, 14.881], [7.978, 1.619, 14.127], [8.443, 3.158, 9.606], [6.435, 10.212, 6.348], [4.238, 3.925, 7.556], [0.714, 4.939, 10.952], [4.31, 6.599, 7.436], [1.259, 6.332, 10.302], [3.308, 7.849, 7.146], [2.125, 3.197, 13.26], [1.135, 7.717, 9.306], [8.503, 0.213, 11.903], [7.058, 3.302, 6.036], [7.995, 9.387, 11.043], [5.706, 7.084, 11.597], [5.545, 3.432, 5.419], [0.199, 7.421, 7.932], [2.541, 8.065, 15.018], [9.489, 7.592, 18.946], [5.963, 3.476, 14.767], [4.105, 3.785, 21.06], [0.224, 3.788, 22.535], [5.342, 9.178, 18.186], [1.158, 6.953, 15.963], [5.521, 5.54, 20.577], [2.991, 5.535, 20.772], [2.665, 0.284, 22.583], [7.932, 3.39, 12.026], [6.769, 2.034, 22.161], [2.488, 3.345, 16.045], [8.242, 5.536, 20.772], [6.77, 9.034, 22.161], [1.298, 0.26, 17.91], [9.477, 0.108, 18.996], [4.949, 4.662, 12.146], [7.914, 7.284, 22.584], [5.474, 3.788, 22.532], [5.518, 2.038, 20.575], [4.985, 5.165, 14.369], [1.52, 9.033, 22.162], [8.125, 7.75, 15.082], [1.428, 3.024, 17.628], [1.52, 5.534, 22.163], [4.107, 7.285, 21.062], [1.661, 7.669, 17.795], [6.261, 0.612, 17.636], [1.52, 2.034, 22.16], [0.224, 0.288, 22.534], [3.343, 3.955, 14.059], [9.357, 3.785, 21.06], [9.356, 7.287, 21.061], [0.223, 7.29, 22.536], [0.269, 2.039, 20.577], [3.785, 10.047, 13.702], [9.684, 3.769, 18.975], [6.79, 7.633, 13.278], [5.402, 5.406, 18.233], [2.992, 9.034, 20.772], [2.153, 5.282, 16.177], [7.747, 3.672, 14.059], [7.915, 0.284, 22.583], [4.981, 7.576, 14.264], [8.46, 3.94, 17.406], [3.948, 2.059, 16.691], [2.665, 7.282, 22.585], [2.991, 2.037, 20.771], [4.135, 3.923, 18.918], [8.242, 9.036, 20.772], [0.417, 9.068, 18.471], [2.666, 3.784, 22.586], [0.096, 7.52, 14.169], [9.356, 0.286, 21.059], [6.553, 3.432, 17.964], [5.128, 2.051, 18.387], [7.361, 5.758, 17.818], [4.105, 0.286, 21.06], [5.473, 0.289, 22.533], [0.271, 5.54, 20.578], [8.242, 2.036, 20.771], [5.473, 7.288, 22.536], [8.489, 7.265, 17.255], [0.27, 9.038, 20.576], [9.012, 2.0, 17.193], [10.035, 5.964, 16.873], [6.77, 5.534, 22.162], [5.52, 9.038, 20.578], [4.641, 7.265, 18.76], [9.5, 9.948, 14.159], [7.916, 3.784, 22.585], [0.039, 1.815, 18.415], [1.334, 4.318, 12.323], [10.474, 8.03, 12.14], [7.143, 8.673, 17.731], [8.065, 0.334, 17.762], [5.738, 3.0, 11.985], [4.854, 5.402, 16.333], [8.853, 4.157, 15.488], [3.014, 0.353, 17.329], [5.722, 1.004, 15.226], [4.138, 0.246, 18.951], [9.157, 1.842, 11.271], [1.105, 0.117, 10.327], [1.418, 5.26, 18.598]]}, "structure_after_r2SCAN": {"cell_angstrom": [10.5, 10.5, 28.0], "elements": "O Si Si O O Si Si O O Si O O Si O O O O O Si O O O O O O O O O Si O O Si O O O Si Si O O O Si O O O Si O O Si O O Si Si Si O Si O O O O Si O O Si Si Si O Si Si O O O O O O Hf O Hf Hf O O O O Hf Hf O Hf O O O O O O Hf Hf O O Hf Hf O O Hf O O Hf Hf O O O O Hf Hf O O Hf O O Hf O O O O O Hf O O Hf O Hf O Hf O O O O Hf O O O Hf O O O O Hf O Li O Li Li O O Li Sr O Li Li Sr", "tags": "0111010000010110100011110101010100000000111101111010001110010101110110011122112221212211122212112211221222211112112111221212121112222212112211211111111111111", "positions_angstrom": [[0.079, 10.281, 7.766], [7.933, 0.362, 13.462], [8.142, 4.443, 10.69], [0.986, 3.742, 9.931], [1.404, 2.57, 7.563], [7.348, 2.279, 8.876], [5.028, 10.358, 7.131], [2.867, 2.865, 5.452], [10.083, 4.404, 7.786], [9.795, 4.608, 6.175], [2.537, 8.238, 8.535], [6.253, 1.628, 9.848], [1.362, 2.436, 5.941], [8.244, 8.232, 11.946], [3.9, 0.375, 10.88], [9.0, 10.304, 5.607], [9.526, 5.271, 10.835], [5.268, 10.115, 8.71], [1.043, 3.939, 8.362], [8.203, 4.44, 5.823], [8.418, 9.422, 9.491], [6.805, 5.194, 10.226], [9.764, 8.93, 16.387], [0.596, 8.865, 10.298], [4.459, 1.349, 6.827], [9.967, 1.048, 9.863], [0.972, 0.906, 5.551], [6.272, 9.684, 10.969], [0.024, 10.211, 6.129], [2.442, 1.936, 12.374], [4.045, 9.175, 6.598], [3.75, 0.908, 12.482], [6.815, 3.069, 7.607], [0.403, 8.743, 5.608], [2.076, 5.134, 7.968], [9.358, 0.05, 8.819], [3.682, 5.298, 8.189], [0.218, 3.483, 5.414], [10.279, 6.094, 5.725], [7.656, 1.917, 5.488], [5.338, 5.692, 10.928], [4.213, 9.589, 16.14], [6.729, 5.85, 13.763], [1.107, 2.814, 14.471], [0.621, 7.326, 6.348], [4.218, 5.455, 9.711], [5.086, 1.68, 12.753], [5.351, 0.213, 10.19], [6.665, 9.892, 13.679], [2.228, 7.192, 6.137], [3.7, 8.921, 14.732], [4.264, 2.882, 6.298], [7.805, 0.562, 6.352], [8.265, 0.832, 7.898], [9.297, 8.748, 14.816], [7.718, 1.825, 14.027], [8.409, 3.192, 9.602], [6.435, 10.212, 6.348], [4.238, 3.925, 7.556], [0.647, 5.023, 10.892], [4.31, 6.599, 7.436], [1.267, 6.386, 10.267], [3.308, 7.849, 7.146], [1.97, 3.293, 13.202], [1.123, 7.757, 9.297], [8.323, 0.374, 11.831], [7.058, 3.302, 6.036], [7.883, 9.489, 11.037], [5.589, 7.153, 11.524], [5.545, 3.432, 5.419], [0.199, 7.421, 7.932], [2.291, 8.242, 14.895], [9.144, 7.791, 18.846], [5.805, 3.653, 14.797], [3.725, 4.001, 20.954], [-0.157, 4.004, 22.429], [5.024, 9.383, 18.126], [0.883, 7.178, 15.891], [5.141, 5.756, 20.471], [2.611, 5.751, 20.666], [2.285, 0.5, 22.477], [7.939, 3.558, 11.999], [6.389, 2.25, 22.055], [2.211, 3.552, 15.989], [7.862, 5.751, 20.667], [6.39, 9.249, 22.055], [0.962, 0.475, 17.83], [9.132, 0.312, 18.889], [4.939, 4.686, 12.108], [7.534, 7.499, 22.478], [5.094, 4.004, 22.426], [5.138, 2.254, 20.469], [4.788, 5.282, 14.338], [1.14, 9.248, 22.056], [7.869, 7.979, 14.987], [1.067, 3.22, 17.493], [1.14, 5.75, 22.057], [3.726, 7.501, 20.956], [1.344, 7.88, 17.726], [5.935, 0.838, 17.568], [1.14, 2.25, 22.055], [-0.156, 0.503, 22.428], [3.17, 4.077, 13.977], [8.977, 4.001, 20.955], [8.976, 7.502, 20.955], [-0.157, 7.505, 22.431], [-0.111, 2.254, 20.471], [3.584, 10.197, 13.591], [9.324, 3.988, 18.853], [6.576, 7.807, 13.245], [5.066, 5.6, 18.164], [2.612, 9.25, 20.667], [1.82, 5.485, 16.05], [7.563, 3.888, 14.006], [7.535, 0.499, 22.477], [4.754, 7.754, 14.176], [8.098, 4.128, 17.314], [3.648, 2.249, 16.587], [2.284, 7.498, 22.479], [2.611, 2.252, 20.666], [3.756, 4.132, 18.799], [7.862, 9.251, 20.666], [0.086, 9.286, 18.391], [2.286, 4.0, 22.48], [-0.169, 7.756, 14.096], [8.975, 0.501, 20.953], [6.214, 3.666, 17.972], [4.786, 2.258, 18.315], [6.999, 5.972, 17.598], [3.725, 0.501, 20.954], [5.093, 0.505, 22.427], [-0.109, 5.755, 20.472], [7.862, 2.252, 20.665], [5.093, 7.504, 22.43], [8.168, 7.484, 17.159], [-0.11, 9.254, 20.471], [8.622, 2.188, 17.111], [9.727, 6.223, 16.744], [6.39, 5.75, 22.056], [5.14, 9.254, 20.472], [4.318, 7.475, 18.638], [9.259, 10.194, 14.114], [7.536, 4.0, 22.479], [-0.324, 2.014, 18.311], [1.175, 4.437, 12.298], [10.279, 8.091, 12.157], [6.823, 8.907, 17.622], [7.727, 0.513, 17.67], [5.714, 3.049, 11.849], [4.476, 5.512, 16.26], [8.691, 4.291, 15.418], [2.679, 0.565, 17.225], [5.469, 1.192, 15.179], [3.787, 0.451, 18.84], [9.165, 1.95, 11.253], [1.072, 0.159, 10.395], [1.02, 5.458, 18.496]]}, "run_times": ["melt and quench of 2 cells with the learned potential PET-MAD, 64 runs (157 atoms): 3,216 to 5,076 s each on 4 vCPUs (AMD EPYC).", "r²SCAN relaxation, 128 runs (157 atoms): 80 to 782 s each on 16 vCPUs (AMD EPYC, Intel Xeon).", "HSE06 single point, 4 runs (157 atoms): 375 to 654 s each on 16 vCPUs (AMD EPYC)."]}